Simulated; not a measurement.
{"formula": "GeS", "space_group": "Imm2", "property": "relaxed structure and formation energy", "method": {"name": "r²SCAN+rVV10", "program": "dft", "known_error": "On layered crystals in our tests, it missed measured formation enthalpies by 0.08 eV per atom and volumes by 1.9% on average. Its competing phases and elements may have used any of our builds. Put on one zero, their energies agreed within 0.13 meV per atom in nine of ten, but about one magnetic run in fifty ended in another state."}, "notes": ["A learned potential took the relaxation's first steps, and DFT finished it. No distortion of lower symmetry was looked for, except any that an order of spins or orbitals brings, so the crystal may be unstable against one.", "The hull is built from a list of measured and predicted phases of these elements, in the same method. Most of those were relaxed by a learned potential and then loosely by DFT, which in a few left the potential's cell as it was.", "The formation energy is relative to diamond Ge and orthorhombic S₈."], "caution": "Some of these results are doubtful; see the notes after them.", "structure": {"cell": {"a": 3.564, "b": 12.023, "c": 4.46}, "sites": [["Ge", "4d", 0, 0.1433, 0], ["S", "4d", 0, 0.3379, 0.136]], "relaxed_in": "r²SCAN+rVV10", "before_relaxation": {"source": "a calculated one from the Alexandria database", "space_group": "Imm2", "cell": {"a": 3.673, "b": 12.602, "c": 4.398}, "sites": [["Ge", "4d", 0, 0.148, 0], ["S", "4d", 0, 0.3353, 0.126]]}}, "values": {"formation_energy_eV_per_atom": -0.22, "energy_above_hull_meV_per_atom": 80, "cohesive_energy_eV_per_atom": 3.79, "band_gap_eV": 0.46, "gap_is_direct": false, "least_direct_gap_eV": 1.44, "density_g_per_cm3": 3.64, "volume_Å3_per_atom": 23.89, "magnetic_order": "none", "dimensions_of_bonding": 2, "is_polar": true, "nearest_neighbours_Å": {"Ge–S": 2.42}, "neighbours": {"Ge": "3 S at 2.42 Å [GeS₃ trigonal pyramid]", "S": "3 Ge at 2.42 Å"}, "shortest_distances_of_other_pairs_Å": {"Ge–Ge": 3.45}, "lowest_mixture_of_other_formulas": [{"formula": "GeS2", "space_group": "I-42d", "share_of_atoms": 0.75, "formation_energy_eV_per_atom": -0.399, "structure_is_from": "the Materials Project"}, {"formula": "Ge", "share_of_atoms": 0.25}], "energy_above_that_mixture_meV_per_atom": 80}, "measured": ["Measured on GeS (orthorhombic layered alpha-GeS, Pnma): band gap 1.56 eV (300 K, optical absorption).", "Measured on GeS (orthorhombic layered, Pnma): band gap 1.69 eV (80 K, optical absorption).", "Measured on GeS (Pnma): band gap 1.8 eV (300 K).", "Measured on GeS (Pnma): cohesive energy 715 kJ/mol (heats of formation).", "Measured on GeS (Pnma): cohesive energy 715 kJ/mol, or 3.71 eV per atom (heats of formation).", "Measured on GeS (amorphous): density 3.31 g/cm³ (red-brown form, specific gravity).", "Measured on GeS (amorphous): density 3.31 g/cm³.", "Measured on GeS (Pnma): formation enthalpy -69 kJ/mol (298 K).", "Measured on GeS (Pnma): smallest direct gap 1.6 eV (single crystal, room-temperature absorption).", "Measured on GeS (Pnma): smallest direct gap 1.7 eV (single crystal, 20 K, photoreflectance).", "Measured on GeS (Pnma): smallest direct gap 1.59 eV (single crystal, 295 K, photoreflectance).", "Measured on GeS (Pnma): volume 20.48 Å³/atom (diffraction)."], "notes_on_the_results": {"notes": ["With a gap as narrow as this crystal's, r²SCAN+rVV10 can put the wrong valley lowest, as it does in Ge.", "In a separate calculation of its elastic constants at 0 K, a strain lowered the structure's energy, so it came out mechanically unstable. These values are for it undistorted.", "Through its 3 S, Ge shares corners with 6 Ge (Ge–S–Ge 95 to 105°).", "The strongest bonds, judged by their lengths, form layers, and the shortest contact between those is Ge–Ge at 3.45 Å.", "Another structure of this formula, a measured one (COD 2107064) in space group Pnma, lies 60 meV per atom below the crystal. That structure has a formation energy of −0.280 eV per atom and 21.1 Å³ per atom, and is listed with 8 atoms in its primitive cell. On its own mesh of k-points, that structure's gap is 1.3 eV in r²SCAN+rVV10.", "No moments survive from a start with parallel spins.", "The band gap is indirect, from Γ to the zone-boundary point k = (0, 1, 0). The least direct gap lies at the zone-boundary point k = (0, 1, 0). Here k is in the reciprocal axes of the conventional cell.", "In r²SCAN+rVV10, a gap as narrow as this crystal's is often half the real one, or less."]}, "run_times": {"relaxation_and_ground_state": ["The learned potential PET-MAD, first guess at the structure, which DFT may not use (4 atoms): 10 s on 4 vCPUs (Intel Xeon).", "r²SCAN+rVV10 single point (4 atoms, 120 k-points, spin-polarised): 7 s on 4 vCPUs (AMD EPYC).", "r²SCAN+rVV10 relaxation, 2 runs (4 atoms): 13 s (200 k-points, 8 steps) and 17 s (405 k-points, 6 steps) on 4 vCPUs (AMD EPYC).", "r²SCAN+rVV10 single point with band energies, 3 runs (4 atoms, 240 k-points): from 6 s (bands at 11 k-points) to 13 s (bands at 221 k-points) on 4 vCPUs (AMD EPYC), summing to 26 s.", "Together these used 4.9 vCPU-minutes."]}}